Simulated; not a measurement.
{"material": "amorphous Si₄₉Y₃₀Al₂₁ oxynitride with 18% N", "nominal_atomic_percent": {"Al": 8.07, "N": 11.08, "O": 50.47, "Si": 18.84, "Y": 11.53}, "how_its_cells_were_made": "The learned potential PET-MAD-S 1.6 cooled 6 melts of about 99 atoms (starting temperature 3600 to 4300 K) at 79 to 94 K/ps, with its pressure corrected to DFT's, to 45% of their starting temperature, and then to 300 K in a few ps. VASP, in r²SCAN+rVV10 without spin, then relaxed each glass's atoms and volume at 0 K. Springs kept the hot anions from pairing. So fast a quench leaves more disorder than a real glass has, and the composition may really crystallise or unmix.", "cell": "Number 6 of 6. One cell's values scatter about the glass's.", "atoms_in_the_cell": {"Al": 8, "N": 11, "O": 50, "Si": 19, "Y": 11}, "structure": {"method": "A learned potential's quench, last relaxed in r²SCAN+rVV10 by our DFT code.", "cubic_cell_side_angstrom": 10.686, "positions_angstrom": {"Al": [[3.04, 9.63, 6.19], [8.17, 1.75, 3.92], [10.2, 4.78, 6.1], [6.29, 4.32, 4.02], [3.18, 2.0, 6.83], [4.01, 4.26, 5.78], [3.63, 3.67, 2.13], [4.83, 2.27, 9.58]], "N": [[0.99, 1.05, 10.25], [0.19, 6.25, 10.04], [5.29, 1.53, 0.59], [8.19, 1.35, 0.09], [1.39, 9.72, 7.04], [3.42, 1.48, 8.68], [5.52, 9.47, 0.2], [6.54, 2.96, 9.06], [1.13, 1.97, 7.39], [2.08, 6.97, 1.39], [4.81, 10.29, 2.84]], "O": [[5.78, 5.03, 5.55], [9.76, 8.86, 5.73], [0.9, 0.32, 1.99], [9.43, 3.18, 6.2], [9.21, 6.13, 5.69], [3.63, 0.53, 5.84], [4.34, 7.06, 10.45], [2.86, 2.96, 5.08], [9.24, 4.97, 1.17], [9.38, 0.46, 3.44], [4.29, 5.15, 1.4], [1.62, 3.52, 9.51], [4.9, 3.43, 3.36], [3.12, 3.94, 7.31], [8.28, 7.91, 3.83], [0.49, 7.41, 7.58], [7.09, 2.9, 4.77], [4.26, 7.48, 2.59], [10.66, 7.2, 3.75], [0.91, 10.45, 4.56], [7.32, 8.2, 9.28], [4.09, 8.75, 7.32], [9.76, 0.57, 6.43], [2.45, 5.93, 8.66], [9.23, 2.3, 8.52], [9.92, 9.54, 8.75], [10.51, 8.39, 0.95], [6.99, 1.26, 2.6], [7.03, 3.54, 1.19], [7.23, 0.33, 5.02], [2.76, 2.24, 1.54], [0.69, 2.24, 3.82], [3.17, 10.49, 0.64], [0.8, 4.69, 4.96], [7.29, 0.54, 8.22], [4.16, 4.0, 9.73], [6.94, 6.92, 0.76], [2.24, 4.37, 2.99], [8.03, 9.14, 1.14], [1.57, 8.56, 9.68], [5.78, 6.17, 8.23], [5.69, 8.51, 4.53], [4.97, 2.72, 6.35], [0.08, 4.9, 7.77], [3.43, 5.88, 5.32], [7.48, 5.2, 3.09], [9.0, 3.0, 2.95], [8.13, 5.59, 8.76], [3.11, 8.66, 4.62], [7.3, 7.67, 6.84]], "Si": [[2.0, 0.97, 0.91], [4.39, 8.81, 3.57], [7.26, 6.89, 8.27], [9.48, 7.46, 4.83], [0.96, 7.46, 0.26], [8.27, 4.13, 2.15], [4.76, 10.65, 1.14], [0.28, 0.73, 3.43], [6.85, 8.47, 0.17], [6.89, 1.86, 1.07], [10.18, 2.04, 7.14], [1.6, 3.5, 4.22], [0.18, 10.1, 5.95], [3.71, 6.7, 1.21], [0.83, 6.15, 8.5], [7.73, 1.74, 9.2], [2.86, 4.37, 8.83], [1.76, 1.86, 8.98], [0.63, 8.88, 8.3]], "Y": [[2.03, 6.57, 3.76], [6.92, 3.65, 6.93], [7.9, 9.82, 6.87], [9.78, 4.34, 9.81], [5.08, 7.13, 6.17], [7.19, 9.71, 3.25], [8.96, 7.1, 1.87], [5.92, 5.19, 10.33], [3.83, 8.99, 9.47], [5.18, 1.43, 4.51], [9.86, 10.41, 0.14]]}}, "density": {"method": "The volume that VASP's r²SCAN+rVV10 gave after the learned potential's quench.", "known_error": "It was 4% from the measured density (root mean square) in 45 oxide glasses and dense films.", "g_per_cm3": 3.65}, "thermal_conductivity": {"method": "Calculated by the harmonic theory of Allen and Feldman, in r²SCAN+rVV10 without spin, by our plane-wave PAW DFT code. That relaxed the cell's atoms again at its volume, to 0.003 eV/Å, and found its force constants by perturbation theory, at 500 eV and Γ. They were interpolated to 4×4×4 wavevectors, with the long-ranged forces of the Born charges. A mode's diffusivity sums its couplings to the others by the heat flux, and we gave that sum's delta function a Gaussian's standard deviation of 1.4 meV, which is four spacings of the lower half of the modes. The modes have Bose–Einstein statistics, and the structure is frozen at every temperature. Anharmonicity, the long free paths of sound waves, any electrons' heat and a film's interfaces are left out.", "known_error": "It usually reads low, and it failed its check on films. For about 55 bulk oxide glasses at room temperature, it gave a median 0.8 of the measured value, and 0.65 to 1.1 for eight in ten. About a quarter of those were measured as diffusivities, which we multiplied by our own heat capacities. For 19 oxide and nitride films the median was 0.8 too, but that range was 0.5 to 1.6, and it predicted the changes between one laboratory's films no better than assuming none. In–Zn and In–Ga–Zn oxides read 0.45 to 0.75, and no oxide of Hf or Zr could be checked. Other temperatures are nearly unchecked, and the cold values can be much lower still, as Si₃N₄'s was at 100 K.", "at_300_k_w_per_m_k": 0.898, "along_x_y_and_z_at_300_k_w_per_m_k": [0.828, 0.91, 0.955], "by_temperature_w_per_m_k": {"100 K": 0.418, "150 K": 0.598, "200 K": 0.73, "250 K": 0.826, "300 K": 0.898, "400 K": 0.993, "500 K": 1.05, "600 K": 1.09}}, "dielectric_response": {"method": "Perturbation theory in r²SCAN+rVV10 by our DFT code, on a shifted 2×2×2 mesh, with the ions' part from the harmonic modes at Γ. One soft mode can dominate that part in a cell.", "known_error": "These weren't themselves checked against measurements. In 356 oxide cells both constants were a median 2% above those of a method in VASP, whose static constant erred by about 25% against measured oxides. That one was 1.6 to 1.8 times too high for five of nine films with much La or Zr, and only 0.4 to 0.6 of the four highest measured constants, those of Nb₂O₅, SrTa₂O₆, LaLuO₃ and a bismuth borate.", "electronic_dielectric_constant": 3.24, "static_dielectric_constant": 10.8, "mean_born_charges_e": {"Al": 2.83, "N": -2.31, "O": -1.97, "Si": 3.18, "Y": 3.72}}, "run_times": ["r²SCAN+rVV10 relaxation, perturbation theory with a field and Allen–Feldman sums in our DFT code (99 atoms): 421 s on 16 vCPUs (AMD EPYC)."]}